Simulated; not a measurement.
{"formula": "Y2Au2In", "space_group": "P4/mbm", "property": "surface energy and work function", "of": {"face": "(1 1 0)", "termination": "half a plane of In, with Y at 0.90 Å beneath it as cut"}, "method": {"name": "r²SCAN on a slab", "program": "dft", "known_error": "In our r²SCAN tests, work functions were 0.2 eV too low on average and up to 0.7 (37 faces of 16 crystals), and five elements' mean surface energies within 21% of measurement; compounds' are untested."}, "notes": ["The surface stress is rough: in our test on one face of a metal, it went from 0.8 to 1.9 N/m with the mesh and the thickness.", "The cut leaves half of one plane on each side, and a face that ends in a whole plane can have very different values.", "The cut breaks 19.1 Y–In (3.48 Å), 9.6 Au–In (3.11 Å) and 9.6 Y–Au (2.93 Å) bonds per nm², for the two new faces together.", "The slab is bare and stoichiometric. A learned potential (PET-OMat) chose its cut and starting positions, from which r²SCAN relaxed it. A reconstruction may have been missed, and no other thickness was tried.", "The values leave out spin–orbit coupling."], "structure": {"cell": {"a": 7.92, "c": 3.731}, "sites": [["Y", "4g", 0.1696, 0.6696, 0], ["Au", "4h", 0.3717, 0.8717, 0.5], ["In", "2b", 0, 0, 0.5]], "relaxed_in": "r²SCAN", "starting_structure": "a calculated one from the Materials Project", "slab": {"atoms": 30, "thickness_A": 16.8, "surface_cell": {"a": 3.73, "b": 11.2, "gamma": 90.0}}}, "values": {"surface_energy_J_per_m2": 1.23, "work_function_eV": 3.87, "tensile_surface_stress_averaged_over_directions_N_per_m": 0.5, "outer_atoms_move_out_from_slab_middle_A": {"In": -0.19}}, "ground_state": {"method": "r²SCAN", "program": "dft", "energy_above_hull_meV_per_atom": 0, "magnetic_order": "none"}, "notes_on_the_results": {"notes": ["Another cut of this face gives 1.27 J/m², as the mean of its two sides."]}, "run_times": {"this_property": ["The learned potential PET-OMat, first guess at the structure, which DFT may not use (10 atoms): 6 s on 4 vCPUs (Intel Xeon).", "The learned potential PET-OMat, screening and relaxations of candidate slabs, 3 runs (at most 112 atoms): from 31 s (1 face) to 2.8 min (10 faces) on 16 vCPUs (Intel Xeon), summing to 4.4 min.", "r²SCAN relaxation in a fixed cell, 6 runs (cell with vacuum): from 56 s to 2.2 min (both of those: 30 atoms, 40 k-points, 5 steps) on 16 vCPUs (AMD EPYC), summing to 7.6 min.", "r²SCAN single point, 10 runs: from 19 s (10 atoms, 840 k-points) to 65 s (40 atoms, 60 k-points, cell with vacuum) on 16 vCPUs (AMD EPYC), summing to 7.2 min.", "Together these used 5.1 vCPU-hours.", "These runs were for 6 cuts of its faces together."]}}